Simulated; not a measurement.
{"formula": "Ge3N4", "space_group": "Fd-3m", "property": "relaxed structure and ground state", "method": {"name": "r²SCAN", "program": "dft", "in_general": "The crystal is relaxed with density functional theory in a plane-wave PAW code, using r²SCAN, a meta-GGA functional, with spin. DFT starts from a learned potential's guess (PET-MAD or PET-OMat) where that lies near the starting structure, and from the starting structure too where the guess goes far. A few collinear magnetic orders are tried wherever a moment survives, and the relaxation keeps the starting symmetry unless such an order lowers it. All this is at 0 K, for perfectly ordered crystals, without zero-point energy, spin–orbit coupling, a Hubbard U or long-range dispersion forces."}, "structure": {"origin_choice": 2, "cell": {"a": 8.215}, "sites": [["Ge", "8a", 0.125, 0.125, 0.125], ["Ge", "16d", 0.5, 0.5, 0.5], ["N", "32e", 0.2581, 0.2581, 0.2581]], "relaxed_in": "r²SCAN", "starting_structure": "a calculated one from the Materials Project", "before_relaxation": {"space_group": "Fd-3m", "origin_choice": 2, "cell": {"a": 8.312}, "sites": [["Ge", "8a", 0.125, 0.125, 0.125], ["Ge", "16d", 0.5, 0.5, 0.5], ["N", "32e", 0.2582, 0.2582, 0.2582]]}}, "values": {"volume_Å3_per_atom": 9.9, "density_g_per_cm3": 6.56, "formation_energy_eV_per_atom": -0.056, "cohesive_energy_eV_per_atom": 4.46, "band_gap_eV": 2.68, "least_direct_gap_eV": 2.71, "magnetic_order": "none"}, "notes_on_the_results": {"notes": ["Relaxed Ge₃N₄: space group Fd-3m, 14 atoms in the primitive cell, 9.90 Å³ per atom, 6.56 g/cm³", "Neighbours: Ge1 has 4 N at 1.89 Å [GeN₄ tetrahedron]. Ge2 has 6 N at 1.99 Å [GeN₆ octahedron, angles 86 to 94°]. N has 4 Ge (1 at 1.89 and 3 at 1.99 Å). The shortest Ge–Ge distance is 2.90 Å.", "Formation energy: −0.056 eV per atom, from Ge (space group Fd-3m) and N₂ molecules.", "Magnetism: no moments survive from a start with parallel spins.", "Band gap (r²SCAN): 2.68 eV, indirect, from a point near k = (0.56, 0.56, 0) to Γ. The least direct gap is 2.71 eV, at Γ. Here k is in the reciprocal axes of the conventional cell."]}, "run_times": {"this_calculation": ["r²SCAN single point, 2 runs (14 atoms): 7 s (7×7×7 k-mesh) and 8 s (4×4×4 k-mesh, spin-polarised) on 4 vCPUs (AMD EPYC).", "r²SCAN relaxation (14 atoms, 4×4×4 k-mesh, 5 steps): 7 s on 4 vCPUs (AMD EPYC).", "r²SCAN single point with band energies, 2 runs (14 atoms, 4×4×4 k-mesh): 4 s (bands at 9 k-points) and 6 s (bands at 33 k-points) on 4 vCPUs (AMD EPYC).", "Together these used 2.1 vCPU-minutes."]}}